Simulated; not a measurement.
{"material": "amorphous Si₅₉Al₃₁Ca₁₀ oxide", "nominal_atomic_percent": {"Al": 11.29, "Ca": 3.64, "O": 63.57, "Si": 21.49}, "how_its_cells_were_made": "The learned potential PET-MAD-S 1.6 cooled 6 melts of about 101 atoms (starting temperature 3900 to 4400 K) at 85 to 97 K/ps, with its pressure corrected to DFT's, to 45% of their starting temperature, and then to 300 K in a few ps. VASP, in r²SCAN+rVV10 without spin, then relaxed each glass's atoms and volume at 0 K. Springs kept the hot anions from pairing. So fast a quench leaves more disorder than a real glass has, and the composition may really crystallise or unmix.", "cells": 6, "density": {"method": "The volume that VASP's r²SCAN+rVV10 gave after the learned potential's quench.", "known_error": "It was 4% from the measured density (root mean square) in 45 oxide glasses and dense films.", "g_per_cm3": 2.44}, "thermal_conductivity": {"method": "Calculated by the harmonic theory of Allen and Feldman, in r²SCAN+rVV10 without spin, by our plane-wave PAW DFT code. That relaxed each cell's atoms again at its volume, to 0.003 eV/Å, and found its force constants by perturbation theory, at 500 eV and Γ. They were interpolated to 4×4×4 wavevectors, with the long-ranged forces of the Born charges. A mode's diffusivity sums its couplings to the others by the heat flux, and we gave that sum's delta function a Gaussian's standard deviation of 1.4 to 1.5 meV, which is four spacings of the lower half of the modes. The modes have Bose–Einstein statistics, and the structure is frozen at every temperature. Anharmonicity, the long free paths of sound waves, any electrons' heat and a film's interfaces are left out.", "known_error": "It usually reads low, and it failed its check on films. For about 55 bulk oxide glasses at room temperature, it gave a median 0.8 of the measured value, and 0.65 to 1.1 for eight in ten. About a quarter of those were measured as diffusivities, which we multiplied by our own heat capacities. For 19 oxide and nitride films the median was 0.8 too, but that range was 0.5 to 1.6, and it predicted the changes between one laboratory's films no better than assuming none. In–Zn and In–Ga–Zn oxides read 0.45 to 0.75, and no oxide of Hf or Zr could be checked. Other temperatures are nearly unchecked, and the cold values can be much lower still, as Si₃N₄'s was at 100 K.", "numerical_tests": "In tests on three to fourteen oxide cells each, other k-points, a higher cutoff or HSE06 moved the value at 300 K by under 2%. Twice the atoms moved Al₂O₃'s by 2%, and SiO₂'s by −1 ± 8%. VASP's force constants, with our own sum, agreed within 3% in two cells.", "cautions": ["Some of these results are doubtful; see the notes after them."], "at_300_k_w_per_m_k": 0.878, "its_standard_error_over_the_cells": 0.02, "by_cell_at_300_k_w_per_m_k": {"1": 0.832, "2": 0.852, "3": 0.842, "4": 0.876, "5": 0.935, "6": 0.929}, "thermal_diffusivity_at_300_k_mm2_per_s": 0.481, "by_temperature_w_per_m_k": {"100 K": 0.425, "150 K": 0.6, "200 K": 0.723, "250 K": 0.812, "300 K": 0.878, "400 K": 0.967, "500 K": 1.02, "600 K": 1.06}, "notes_on_the_results": {"cautions": ["In cell 2, some interpolated modes away from Γ are imaginary, and are left out."]}}, "minimum_thermal_conductivity": {"method": "Cahill and Pohl's formula, for comparison, with the speeds of sound from Voigt's averages of VASP's r²SCAN+rVV10 elastic constants. For those a learned potential proposed how the ions follow a strain.", "known_error": "For about 75 oxides and nitrides, the value at 300 K was a median 1.0 times the measured one, and 0.7 to 1.6 for eight in ten. Such cells' Young's moduli average about a fifth under the measured ones, so the speeds are probably a tenth low.", "longitudinal_and_transverse_speeds_km_per_s": [5.74, 3.44], "at_300_k_w_per_m_k": 1.0, "at_high_temperature_w_per_m_k": 1.2}, "thermodynamics": {"method": "Our harmonic sums over the same r²SCAN+rVV10 modes of our DFT code, at constant volume.", "known_error": "They weren't checked against measurements. They leave out anharmonicity, expansion, the glass transition and the configurational entropy.", "heat_capacity_j_per_g_k": {"100 K": 0.268, "150 K": 0.423, "200 K": 0.552, "250 K": 0.659, "300 K": 0.747, "400 K": 0.879, "500 K": 0.966, "600 K": 1.03}, "vibrational_entropy_at_300_k_j_per_k_and_mole_of_atoms": 14.8, "zero_point_energy_mev_per_atom": 97.3}, "vibrations": {"method": "Our sums over the same harmonic r²SCAN+rVV10 modes and Allen–Feldman diffusivities of our DFT code, with the cells pooled. A participation ratio is 1 where all atoms share a mode's energy equally.", "known_error": "They weren't checked against measurements. In four cells of various glasses, VASP's wavenumbers agreed within about 5 cm⁻¹ (root mean square). So small a cell describes the lowest band poorly, and overstates a localised mode's participation ratio.", "columns": ["per cent of the modes", "their mean diffusivity in mm²/s", "per cent of the conductivity at 300 K", "their mean participation ratio at Γ", "per cent of the infrared intensity at Γ, by the Born charges of every cell"], "by_wavenumber_per_cm": {"0 to 100": [5.7, 0.882, 16.7, 0.39, 0.3], "100 to 200": [12.9, 0.653, 26.9, 0.44, 1.3], "200 to 300": [13.1, 0.54, 21.0, 0.46, 2.7], "300 to 400": [13.2, 0.437, 15.4, 0.47, 5.6], "400 to 500": [11.3, 0.338, 8.9, 0.45, 10.0], "500 to 600": [6.9, 0.272, 3.6, 0.36, 4.6], "600 to 700": [6.3, 0.297, 2.9, 0.32, 5.8], "700 to 800": [7.3, 0.232, 2.1, 0.27, 7.8], "800 to 900": [4.7, 0.134, 0.6, 0.16, 8.8], "900 to 1000": [4.7, 0.098, 0.3, 0.09, 15.6], "1000 to 1100": [7.6, 0.187, 0.8, 0.17, 23.9], "1100 to 1200": [5.4, 0.249, 0.6, 0.15, 11.4], "1200 to 1300": [0.9, 0.172, 0.1, 0.05, 2.1]}}, "dielectric_response": {"method": "Perturbation theory in r²SCAN+rVV10 by our DFT code, on a shifted 2×2×2 mesh, with the ions' part from the harmonic modes at Γ. One soft mode can dominate that part in a cell, so these are medians over every cell.", "known_error": "These weren't themselves checked against measurements. In 356 oxide cells both constants were a median 2% above those of a method in VASP, whose static constant erred by about 25% against measured oxides. That one was 1.6 to 1.8 times too high for five of nine films with much La or Zr, and only 0.4 to 0.6 of the four highest measured constants, those of Nb₂O₅, SrTa₂O₆, LaLuO₃ and a bismuth borate.", "electronic_dielectric_constant": 2.33, "static_dielectric_constant": 5.77, "mean_born_charges_e": {"Al": 2.66, "Ca": 2.33, "O": -1.65, "Si": 3.1}}, "run_times": ["r²SCAN+rVV10 relaxation, perturbation theory with a field and Allen–Feldman sums in our DFT code, 6 runs (96 to 104 atoms): 345 to 533 s each on 16 vCPUs (AMD EPYC)."]}